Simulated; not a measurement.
{"formula": "Ni4Rh3Ir", "space_group": "C2/m", "property": "Mössbauer parameters", "of": {"nucleus": "193Ir"}, "method": {"name": "r²SCAN", "program": "dft", "known_error": "These runs use the DFT code's usual PAW data, as the ground state did."}, "notes": ["The hyperfine field rests on the calculated magnetic order, leaves out its orbital and dipolar parts, which can be as large, and isn't given as a value. It has hardly been tested at this nucleus, and may be several times off.", "Spin–orbit coupling is left out, which can move the gradients at and beside Ir. In our tests it moved some heavy elements' by next to nothing, and Bi's in Bi₂Se₃ by over half.", "The gradients are those of the magnetic state, whose order, uneven filling of the orbitals or slight distortion can give a site a gradient or an asymmetry that the structure's symmetry forbids.", "The remaining notes are on the crystal's structure and ground state.", "The magnetic orders were compared without spin–orbit coupling, which is strong on Rh and Ir, and can change which is lowest.", "r²SCAN can give a metal moments that are too large, or that the real one lacks, and can choose the wrong order."], "caution": "The crystal's structure or ground state is in some doubt; see the notes after the results.", "values": {"sites": {"Ir": {"isomer_shift_mm_per_s": 0.67, "quadrupole_splitting_mm_per_s": 0.07, "Vzz_1e21_V_per_m2": 0.46, "asymmetry": 0.57, "Vzz_axis": "along b", "contact_hyperfine_field_T": null}}}, "structure": {"cell": {"a": 8.173, "b": 3.708, "c": 7.405, "beta": 116.95}, "sites": [["Ni", "4i", 0.2497, 0, 0.3758], ["Ni", "4i", 0.2503, 0, 0.8744], ["Rh", "2a", 0, 0, 0], ["Rh", "4i", 0.4977, 0, 0.2493], ["Ir", "2c", 0, 0, 0.5]], "relaxed_in": "r²SCAN", "starting_structure": "a calculated one from the Alexandria database"}, "ground_state": {"method": "r²SCAN", "program": "dft", "energy_above_hull_meV_per_atom": 62, "magnetic_order": "ferromagnetic", "kind_of_order_is_decided_in_this_method": false}, "notes_on_the_results": {"notes": ["The parameters are for atoms at rest. Velocities are for the γ ray of 73 keV. The splitting has the sign of eQVzz, for the ground level's tabulated quadrupole moment Q of +751 mb (Stone, IAEA, INDC(NDS)-0833, 2021).", "At Ir, a coarser mesh of k-points changes the quadrupole splitting by 0.01 mm/s.", "At Ir the calculation gives a contact hyperfine field of −59.9 T, counted as positive along the crystal's net spin moment.", "By Löwdin's projections in the DFT code, Ir's d orbitals hold 8.01 electrons, and dxy + dx²−y² − (dxz + dyz)/2 − dz² is +0.06, with z along the axis of Vzz. These counts move charge from anions to cations, so they compare only between sites with like neighbours, and to about 0.03 electron. A positive imbalance makes Vzz more positive, but uneven p orbitals, which aren't counted, often outweigh it.", "The isomer shift is against Ir metal, from the density at the nucleus by a straight line that is fitted to the measured shifts of 7 sites. So few sites make the known error itself unsure, and five of them are complex ions, which we calculated in salts of our own choice.", "The remaining notes are on the crystal's structure and ground state.", "The magnetic order is undecided, since the lowest states are too close to rank with confidence."]}, "run_times": {"this_property": ["r²SCAN single point with electric field gradients (8 atoms, 4,320 k-points, spin-polarised): 3.3 min on 16 vCPUs (Intel Xeon).", "r²SCAN single point with electric field gradients on a coarser k-mesh as a check (8 atoms, 1,944 k-points, spin-polarised): 84 s on 16 vCPUs (Intel Xeon).", "r²SCAN single point (8 atoms, 980 k-points, spin-polarised): 64 s on 16 vCPUs (AMD EPYC).", "Together these used 93 vCPU-minutes."]}}